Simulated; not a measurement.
{"formula": "TiSnO4", "space_group": "I-4m2", "property": "phonon spectrum", "method": {"name": "harmonic phonons by finite displacements in r²SCAN", "program": "The DFT code for the forces and phonopy 4.13 for the interpolation, with our own scripts for the force constants and sums", "known_error": "In our tests of r²SCAN on insulators without moments, the highest optical frequency at Γ, without any longitudinal shift, was typically 1.3% from the measured one (91 crystals) and the entropy at 298 K 1.2% (62), with nine in ten within about 6 and 4%, but one soft polar mode was 30% too low."}, "notes": ["The force constants are from frozen waves at 10 distinct wavevectors, on a superlattice that is at least 10 Å across.", "The LO–TO splitting is from Born charges and ε∞ found by perturbation theory with r²SCAN.", "The optical frequencies at Γ are without the shift of the longitudinal modes.", "The sums over the modes are given whether or not the crystal survives to each temperature, and leave out anharmonicity and thermal expansion.", "An instability between the calculated wavevectors could be missed, as could a weak one to a uniform strain.", "The Debye temperature is that of a Debye spectrum with the same mean frequency, and can lie far from the usual one, which rests on the sound waves.", "The dispersion's lines are in the reciprocal axes of the conventional cell, and run from Γ up to the wave that doubles the primitive cell. A point with * is interpolated, which is least sure for the lowest branches, and can make a real mode imaginary. At ζ = 0 the longitudinal modes have their shift for that direction.", "Wavevectors q are in the reciprocal axes of the conventional cell.", "The values leave out spin–orbit coupling.", "The remaining notes are on the crystal's structure and ground state.", "The gap in r²SCAN is typically 20 to 30% too narrow, by our tests."], "structure": {"cell": {"a": 3.853, "c": 10.197}, "sites": [["Ti", "2a", 0, 0, 0], ["Sn", "2c", 0, 0.5, 0.25], ["O", "4e", 0, 0, 0.1954], ["O", "4f", 0, 0.5, 0.0424]], "relaxed_in": "r²SCAN", "starting_structure": "a calculated one from the Alexandria database"}, "values": {"has_imaginary_modes": false, "highest_frequency_cm-1": 824, "optical_frequencies_at_gamma_cm-1": [101, 101, 194, 194, 262, 262, 332, 438, 439, 439, 479, 528, 557, 780, 780], "highest_longitudinal_frequency_at_gamma_cm-1": 824, "frequencies_at_zone_boundary_cm-1": {"q = (0, 0, 1)": [48, 48, 110, 110, 185, 194, 194, 251, 268, 268, 433, 433, 493, 496, 627, 665, 781, 781], "q = (1/2, 1/2, 0)": [80, 147, 158, 219, 274, 313, 338, 344, 352, 376, 434, 436, 444, 461, 541, 717, 752, 816], "q = (1/2, 0, 1/2)": [88, 118, 126, 197, 233, 241, 256, 291, 341, 357, 410, 434, 459, 510, 519, 713, 779, 799]}, "dispersion_cm-1": {"(ζ, 0, 0)": {"ζ = 0": [0, 0, 0, 101, 163, 194, 198, 262, 332, 361, 438, 439, 479, 528, 557, 699, 780, 824], "ζ = 1/4*": [59, 79, 119, 153, 197, 217, 249, 275, 318, 378, 427, 439, 463, 511, 524, 718, 781, 816], "ζ = 1/2": [88, 118, 129, 195, 222, 233, 281, 291, 333, 357, 410, 425, 477, 508, 512, 713, 779, 799], "ζ = 3/4*": [84, 115, 139, 169, 205, 216, 254, 274, 289, 313, 409, 428, 469, 502, 584, 695, 779, 800], "ζ = 1": [48, 48, 110, 110, 185, 194, 194, 251, 268, 268, 433, 433, 493, 496, 627, 665, 781, 781]}, "(ζ, ζ, 0)": {"ζ = 0": [0, 0, 0, 101, 163, 194, 198, 262, 332, 361, 438, 439, 479, 528, 557, 699, 780, 824], "ζ = 1/8*": [49, 68, 108, 161, 183, 196, 225, 258, 344, 364, 410, 456, 464, 526, 534, 717, 772, 823], "ζ = 1/4": [103, 119, 157, 195, 237, 257, 264, 278, 367, 369, 396, 428, 454, 508, 527, 739, 751, 820], "ζ = 3/8*": [104, 143, 159, 214, 252, 305, 316, 330, 365, 372, 417, 421, 441, 485, 536, 728, 749, 817], "ζ = 1/2": [80, 147, 158, 219, 274, 313, 338, 344, 352, 376, 434, 436, 444, 461, 541, 717, 752, 816]}, "(0, 0, ζ)": {"ζ = 0": [0, 0, 0, 101, 101, 194, 194, 262, 262, 346, 439, 439, 479, 527, 557, 707, 780, 780], "ζ = 1/4*": [21, 21, 55, 102, 102, 194, 194, 263, 263, 336, 438, 438, 481, 520, 568, 703, 780, 780], "ζ = 1/2": [36, 36, 105, 105, 108, 194, 194, 265, 265, 310, 436, 436, 485, 510, 590, 692, 781, 781], "ζ = 3/4*": [45, 45, 108, 108, 157, 194, 194, 267, 267, 275, 433, 433, 489, 501, 613, 676, 781, 781], "ζ = 1": [48, 48, 110, 110, 185, 194, 194, 251, 268, 268, 433, 433, 493, 496, 627, 665, 781, 781]}}, "density_of_states": {"bin_width_cm-1": 50, "percent_of_modes": [0, 4, 9, 9, 9, 9, 9, 5, 12, 7, 8, 1, 0, 1, 5, 6, 5]}, "mean_frequency_cm-1": 384, "mean_frequency_by_element_cm-1": {"Ti": 302, "Sn": 217, "O": 446}, "debye_temperature_of_the_mean_frequency_K": 736, "widest_gap_cm-1": 13, "branch_groups": [{"branches": 10, "range_cm-1": [0, 383], "kinetic_energy_percent": {"O": 50, "Sn": 28, "Ti": 22}}, {"branches": 5, "range_cm-1": [396, 639], "kinetic_energy_percent": {"O": 83, "Ti": 14}}, {"branches": 3, "range_cm-1": [648, 824], "kinetic_energy_percent": {"O": 95}}], "zero_point_energy_meV_per_atom": 71.4, "vibrational_free_energy_meV_per_atom": {"50 K": 71, "100 K": 70, "200 K": 62, "298 K": 47, "600 K": -33, "1000 K": -194}, "vibrational_entropy_J_per_K_mol_atoms": {"50 K": 0.9, "100 K": 3.9, "200 K": 11.2, "298 K": 17.8, "600 K": 32.5, "1000 K": 44.5}, "isochoric_heat_capacity_J_per_K_mol_atoms": {"50 K": 2.2, "100 K": 6.9, "200 K": 14.4, "298 K": 18.5, "600 K": 22.9, "1000 K": 24.1}, "isochoric_specific_heat_at_298_K_J_per_g_K": 0.481, "mean_on_site_force_constant_N_per_m": {"Ti": 323, "Sn": 458, "O": 229}, "rms_displacement_along_one_axis_at_298_K_Å": {"Ti": 0.072, "Sn": 0.06, "O": 0.085}, "rms_displacement_along_one_axis_at_0_K_Å": {"Ti": 0.04, "Sn": 0.03, "O": 0.057}, "rms_displacement_by_axis_at_298_K_Å": {"Ti": {"c": 0.061, "perpendicular to c": 0.077}, "Sn": {"c": 0.063, "perpendicular to c": 0.059}, "O": {"c": 0.072, "perpendicular to c": 0.091}}}, "ground_state": {"method": "r²SCAN", "program": "dft", "energy_above_hull_meV_per_atom": 82, "magnetic_order": "none"}, "notes_on_the_results": {"notes": ["The zone's boundary is listed only where a wave doubles the cell. The softest mode there has 44% of its kinetic energy on Ti, 40% on Sn and 16% on O, and moves the atoms mostly perpendicular to c. Ti moves furthest.", "The remaining notes are on the crystal's structure and ground state.", "Another structure of this formula, one from the Materials Project in space group Cmmm, lies 56 meV per atom below the crystal."]}, "run_times": {"this_property": ["r²SCAN single point, 29 runs: from 8 s (6 atoms, 256 k-points) to 34 s (12 atoms, 128 k-points) on 4 vCPUs (AMD EPYC), summing to 11 min.", "r²SCAN single point, 31 runs (24 atoms, 64 k-points): 12 to 23 s each on 16 vCPUs (AMD EPYC), summing to 8.6 min.", "r²SCAN DFPT permittivity and Born charges with their ground state (6 atoms, 147 k-points, further k-points of its own for the field's response): 14 s on 4 vCPUs (AMD EPYC).", "phonopy, phonon spectrum and thermal properties from given force constants (6 atoms): 2 s on 4 vCPUs (Intel Xeon).", "phonopy, phonon density of states from given force constants (6 atoms): 2 s on 4 vCPUs (Intel Xeon).", "phonopy, phonon dispersion from given force constants (6 atoms): 2 s on 4 vCPUs (Intel Xeon).", "Together these used 3.1 vCPU-hours."]}}